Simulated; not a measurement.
{"formula": "CrZn4", "space_group": "I4/m", "property": "optical response and colour of a metal", "method": {"name": "r²SCAN", "program": "dft", "known_error": "In our tests on 21 metals, its reflectance near 633 nm missed the measured one by 4 percentage points in the median, but by 19 to 28 in copper, TiN and AuAl₂, and in an earlier test by 38 in VN."}, "notes": ["The spectrum is that of independent particles, without local fields or spin–orbit coupling. The free electrons' damping isn't calculated, but taken as 0.1 eV. The transitions between bands are smeared by 0.1 eV, and their lifetimes, which would smooth peaks and dips, are left out.", "A reflectance is a flat surface's at normal incidence, and the colour is that of its mirror reflection in daylight. They and ε are means over polarisations. The film is free-standing and has that mean ε, and the sunlight is AM1.5G. The sphere is far smaller than the wavelength, and a value for a range is a mean over photon energy.", "These are the figures of the magnetic order that is given, and can change much with that order. The plasma energy and colour can be far off if the moments are false.", "The lowest plasmon is taken as the first energy at which ε₁ rises through zero with an ε₂ under 2, or under 5 if that zero is sharp. The strongest peak of energy loss can lie far higher. Over 8 eV ε₁ often grazes zero, so the plasmon can be many eV wide, and another zero could have counted. Its energy hasn't been tested against measurement.", "The remaining notes are on the crystal's structure and ground state.", "r²SCAN puts the magnetic metals Cr, Fe and Co too low in energy beside many of their compounds, so one that has been made can seem unstable, most of all where that element is among its competing phases.", "r²SCAN can give a metal moments that are too large, or that the real one lacks, and can choose the wrong order."], "values": {"unscreened_plasma_energy_of_free_electrons_eV": 5.96, "least_unscreened_plasma_energy_over_polarisations_eV": 5.86, "polarisation_of_plasmon_and_onset": "none, as they are those of the mean ε", "lowest_plasmon_eV": 13.53, "interband_onset_eV": null, "reflectance_percent": {"450 nm": 59, "550 nm": 62, "633 nm": 62, "650 nm": 63}, "permittivity_at_633_nm": {"ε1": -7.2, "ε2": 21}, "interband_ε2": {"0.5 eV": 55, "0.75 eV": 55, "1 eV": 56, "1.25 eV": 37, "1.5 eV": 26, "2 eV": 21, "3 eV": 14, "5 eV": 6.4}, "plasmonic_quality_−ε1/ε2_at_633_nm": 0.34, "colour_CIELAB": {"L*": 83, "a*": -2, "b*": 2, "C*": 2}, "sunlight_absorbed_by_an_opaque_piece_percent": 32, "daylight_through_a_10_nm_film_percent": 19, "width_of_hyperbolic_range_eV": 0.0, "absorption_of_a_small_sphere_in_water_um2_per_um3": {"400 to 700 nm": 14, "700 to 1350 nm": 3.9}, "mean_interband_ε2_from_800_to_2500_nm": 46}, "structure": {"cell": {"a": 6.009, "c": 3.977}, "sites": [["Cr", "2a", 0, 0, 0], ["Zn", "8h", 0.2016, 0.412, 0]], "relaxed_in": "r²SCAN", "starting_structure": "a calculated one from the Alexandria database"}, "ground_state": {"method": "r²SCAN", "program": "dft", "energy_above_hull_meV_per_atom": 96, "magnetic_order": "ferromagnetic"}, "notes_on_the_results": {"notes": ["The free electrons' plasma energy is 5.96 eV (6.0 across c and 5.9 along c). With the transitions between bands, the lowest plasmon lies at 13.53 eV, where the mean ε₁ rises through zero and ε₂, with the free electrons' part, is 0.72.", "The mean ε₂ of the transitions between bands is already over 1 at 0.3 eV, the lowest energy that is looked at, so no onset is given. A clear window, in which it stays under 1 just above the plasmon, is looked for only where the plasmon lies under 5 eV.", "At 633 nm, depending on the polarisation, it reflects 64% across c and 56% along c, a contrast of 8 points.", "The absorption of a small sphere of it in water has no strong, clear peak between 0.5 and 5 eV, but rises to 69 μm² per μm³ by 5 eV. The sphere's plasmon needs ε₁ near −3.5 and a small ε₂."]}, "run_times": {"this_property": ["r²SCAN single point with independent-particle optics (5 atoms, 1,215 k-points, 62 bands, k·p interpolation between the k-points, spin-polarised): 84 s on 4 vCPUs (Intel Xeon)."]}}